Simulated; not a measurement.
{"formula": "K2Ca(CO3)2", "space_group": "R-3m", "property": "the bulk modulus, at the volume where the RPA's energy is least", "method": {"name": "the RPA on the bulk modulus, starting from the crystal as relaxed in r²SCAN", "program": "VASP 6.6.1; our DFT code", "in_general": "Exact exchange plus correlation in the random-phase approximation (RPA), on r²SCAN's orbitals (usually PBEsol's with Na), at five volumes, without vibrations. The ground state's method gives the curve's shape. Against measurements listed by Goldzak et al. (2022) and Levämäki et al. (2014), it missed on average by 2% for seven simple insulators, 4% for ten nonmagnetic transition metals and 7% for five soft metals. r²SCAN missed by 3, 8 and 6%. VASP gives the exchange and correlation energies, or our DFT code for a soft metal, and the other repeats them only in a separate check. Our own scripts choose the cells, combine and extrapolate the runs, and fit the curve.", "caveats": ["The error is judged from the energies' scatter and their changes with the settings, and from the error of the volume, on which a modulus depends steeply. It leaves out the RPA's own error."]}, "notes": ["VASP calculated the energy by the RPA, with exact exchange, on r²SCAN's orbitals, at 12.37, 13.01, 13.67, 14.38 and 15.11 Å³ per atom. The cell's shape changes as it does under a slight pressure in r²SCAN. At each volume, r²SCAN relaxed the atoms.", "The error is judged from the energies' scatter and their changes with the settings, and from the error of the volume, on which a modulus depends steeply. It leaves out the RPA's own error. The calculations went as far as 27 k-points, with reduced cutoffs on the finest mesh."], "caution": "Some of these results are doubtful; see the notes after them.", "structure": {"cell": {"a": 5.381, "c": 17.994}, "sites": [["K", "6c", 0, 0, 0.2088], ["Ca", "3a", 0, 0, 0], ["C", "6c", 0, 0, 0.4125], ["O", "18h", 0.1382, 0.8618, 0.5871]], "relaxed_in": "r²SCAN", "starting_structure": "a measured one from the Crystallography Open Database"}, "values": {"bulk_modulus_by_the_RPA_in_GPa": null}, "notes_on_the_results": {"notes": ["Bulk modulus by the RPA: 50 ± 11 GPa, at zero pressure and without vibrations. That is at 13.65 Å³ per atom, where its energy is least.", "This result is too unsure to count as a result, since its error is over 15% of the modulus.", "From the same cells r²SCAN gives 48 GPa, at its own 13.67 Å³ per atom. The two methods' own moduli differ by no more than the error, so this doesn't settle which is the larger.", "Both methods' values here are for a cell whose shape is free, which is Reuss's bound. This crystal yields unevenly, so in r²SCAN Hill's mean, which a ground state's stiffness gives, is about 10% higher. That difference comes from the definition, and not from the method.", "At those volumes the RPA's energy lies 23, 5, 0, 4 and 18 meV per atom above the lowest of them, and r²SCAN's figures are 23, 5, 0, 5 and 17.", "r²SCAN's curve is scaled and tilted to fit the RPA's energies, which scatter about it by 0.6 meV per atom. The symmetry is kept, so nothing here tests whether the crystal is stable."]}, "run_times": {"this_calculation": ["Our DFT code, r²SCAN relaxation in a fixed cell, 8 runs (11 atoms, 245 k-points): from 5 s (4 steps) to 16 s (5 steps) on 16 vCPUs (AMD EPYC), summing to 63 s.", "Our DFT code, r²SCAN relaxation in a fixed cell (11 atoms, 245 k-points, 5 steps): 10 s on 4 vCPUs (AMD EPYC)."]}}